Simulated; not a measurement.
{"formula": "SnOF2", "space_group": "Pca2_1", "property": "effective masses", "method": {"name": "r²SCAN+rVV10 without spin–orbit coupling or phonons, as the bare bands' conductivity masses, averaged over each edge's carriers at 300 K", "program": "The DFT code and BoltzTraP2 26.3.1", "known_error": "We have no test on bands as narrow as its holes', whose masses depend strongly on the functional, and whose real carriers often hop as small polarons, while in our tests the electrons' masses of 12 semiconductors were 8% off HSE06's."}, "notes": ["The layers lie in the ac plane.", "A carrier's mass is the harmonic mean over directions.", "The distance to the next band is the least at one k-point, among the states within 0.1 eV of the edge.", "Values are capped at 50 mₑ. A heavier mass is only rough, and the interpolation's noise can make it far too light.", "The remaining notes are on the crystal's structure and ground state.", "The gap of a halide in r²SCAN+rVV10 is typically 25 to 35% too narrow, by our tests."], "values": {"electron_mass_mₑ": 0.44, "electron_masses_by_direction_mₑ": {"along c": 0.37, "along a": 0.39, "along b": 0.67}, "electron_mass_within_layers_mₑ": 0.38, "electron_density_of_states_mass_mₑ": 0.45, "effective_density_of_conduction_states_at_300_K_per_cm3": 7.5e+18, "conduction_bottom_at": "Γ", "distance_to_the_next_conduction_band_eV": 3.05, "hole_mass_mₑ": 6.4, "hole_masses_by_direction_mₑ": {"along c": 3.3, "along a": 6.1, "along b": "over 50"}, "hole_mass_within_layers_mₑ": 4.3, "hole_density_of_states_mass_mₑ": 8.5, "effective_density_of_valence_states_at_300_K_per_cm3": 6.2e+20, "valence_top_at": "Γ", "distance_to_the_next_valence_band_eV": 0.05}, "structure": {"cell": {"a": 5.159, "b": 7.509, "c": 5.164}, "sites": [["Sn", "4a", 0.0125, 0.1674, 0], ["O", "4a", 0.1461, 0.0628, 0.3478], ["F", "4a", 0.1701, 0.3881, 0.0748], ["F", "4a", 0.1811, 0.7407, 0.1782]], "relaxed_in": "r²SCAN+rVV10", "starting_structure": "a calculated one from the Open Quantum Materials Database"}, "ground_state": {"method": "r²SCAN+rVV10", "program": "dft", "energy_above_hull_meV_per_atom": 90, "magnetic_order": "none"}, "notes_on_the_results": {"notes": ["Holes, whose edge lies at Γ: 3.30 mₑ along c, 6.08 along a and 490 along b, with a harmonic mean of 6.39. Within the layers the mass runs from 3.30 mₑ along c to 6.08 along a, with a harmonic mean of 4.28. Their density-of-states mass, with all bands and valleys, is 8.51 mₑ. At the edge's own wavevector, the next band lies 0.14 eV lower. Among the states within 0.1 eV of the edge, that vertical distance falls to about 0.05 eV."]}, "run_times": {"this_property": ["r²SCAN+rVV10 single point with band energies, 5 runs (16 atoms, 75 k-points): from 8 s (bands at 60 k-points) to 19 s (bands at 320 k-points) on 16 vCPUs (AMD EPYC), summing to 73 s.", "r²SCAN+rVV10 single point with band energies, 2 runs (16 atoms, 75 k-points): 10 s (bands at 1 k-point) and 17 s (bands at 27 k-points) on 4 vCPUs (AMD EPYC).", "BoltzTraP2, band interpolation and Boltzmann transport (16 atoms, 7 bands, 344 irreducible k-points): 26 s on 4 vCPUs (AMD EPYC).", "Together these used 23 vCPU-minutes."]}}